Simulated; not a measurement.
{"series": "Mo(CH2CHCH2)Cp(CO)2* + O* → Mo(CH2CHCH2)Cp(CO)* + CO2* (Cp is cyclopentadienyl, C5H5), on the clean faces of conductors", "what_changes": "the face", "about": "These values are gathered from the members' own records, and the series may have further members that aren't given here. A pair of members is compared in the methods that have both. The methods disagree on it if two put it in opposite orders, each by more than any stated margin, and it's otherwise too close to tell if one is within that margin. Signs are counted likewise. A percentage is null where the mean size is within the margin. Agreement between methods doesn't show that they're right.", "quantities": [{"quantity": "the reaction's energy, in eV", "methods_and_checks": ["Plane-wave PAW DFT. rev-vdW-DF2 made the structures and vibrations, from starts that learned potentials proposed, and r²SCAN+rVV10, optB88-vdW and RPBE are single points on those structures. optB88-vdW is close kin to rev-vdW-DF2, so their agreement shows little, and RPBE has no dispersion, so it binds large fragments too weakly. A star marks what is adsorbed. Each fragment is alone in its cell on a clean face, where a film that grows is crowded and rough. Energies are electronic, with no zero-point energy unless they say so. Against 9 binding energies of H, O and small molecules on Ru, Rh and Ir, derived from measurements, the mean absolute error was 0.33 eV (29% of the mean size) in rev-vdW-DF2, 0.49 (43%) in r²SCAN+rVV10, 0.33 (29%) in optB88-vdW and 0.29 (25%) in RPBE. In rev-vdW-DF2, all of them were too strong. RPBE's error is mostly that of NH₃ and two alkanes, which it binds too weakly or not at all. In rev-vdW-DF2, 7 differences between them of over 0.2 eV (0.61 on average) were 25% off, and 100% had the right sign. So rev-vdW-DF2 missed our pass mark (0.2 eV and 25%, with differences under 50% off and 85% right in sign). Trends between faces are barely tested. No measured case had a halogen, a precursor or a large ligand, or was on Mo or a compound. In all 26 whole reactions that were checked against tabulated enthalpies (of metal halides, carbonyls and RuO₄), all four methods put the way from the gaseous precursor to the film too far uphill, by a mean 1.6 to 1.9 eV a molecule (47% to 57% of the mean size). Their spread doesn't show this error, and how it's shared among the steps is unknown."], "members": [{"member": "Mo(110)", "rev-vdW-DF2": 1.46, "r²SCAN+rVV10": 1.5, "optB88-vdW": 1.41, "RPBE": 1.3}, {"member": "Mo(111)", "note": "Mo(CH2CHCH2)Cp(CO)* has a ring that lies on the slab, and holds its Mo by only one carbon, so it's well on the way to splitting.", "rev-vdW-DF2": 0.18, "r²SCAN+rVV10": 0.14, "optB88-vdW": 0.23, "RPBE": 0.07}, {"member": "Mo(321)", "note": "Mo(CH2CHCH2)Cp(CO)2* has a ring that lies on the slab, and holds its Mo by only one carbon, so it's well on the way to splitting. Mo(CH2CHCH2)Cp(CO)* has a ring that lies on the slab, and holds its Mo by only one carbon, so it's well on the way to splitting.", "rev-vdW-DF2": 0.51, "r²SCAN+rVV10": 0.38, "optB88-vdW": 0.45, "RPBE": 0.21}], "agreement": {"margin": 0.05, "all methods but RPBE": {"on_each_member's_sign": {"agree": 3, "disagree": 0}, "on_each_pair's_order": {"agree": 3, "disagree": 0}}, "all methods": {"on_each_member's_sign": {"agree": 3, "disagree": 0}, "on_each_pair's_order": {"agree": 3, "disagree": 0}}, "r²SCAN+rVV10 against rev-vdW-DF2": {"on_each_member's_sign": {"agree": 3, "disagree": 0}, "on_each_pair's_order": {"agree": 3, "disagree": 0}, "mean_difference": -0.0433, "mean_absolute_difference_as_percent_of_the_mean_size": 9.8, "mean_absolute_difference_in_changes_between_members_as_percent_of_their_mean_size": 13.3}, "optB88-vdW against rev-vdW-DF2": {"on_each_member's_sign": {"agree": 3, "disagree": 0}, "on_each_pair's_order": {"agree": 3, "disagree": 0}, "mean_difference": -0.02, "mean_absolute_difference_as_percent_of_the_mean_size": 7.4, "mean_absolute_difference_in_changes_between_members_as_percent_of_their_mean_size": 8.6}, "RPBE against rev-vdW-DF2": {"on_each_member's_sign": {"agree": 3, "disagree": 0}, "on_each_pair's_order": {"agree": 3, "disagree": 0}, "mean_difference": -0.19, "mean_absolute_difference_as_percent_of_the_mean_size": 26.5, "mean_absolute_difference_in_changes_between_members_as_percent_of_their_mean_size": 14.8}}}, {"quantity": "the barrier, as the rise from the reactants to the highest of them, the top and the products, in eV", "methods_and_checks": ["Plane-wave PAW DFT. rev-vdW-DF2 made the structures and vibrations, from starts that learned potentials proposed, and r²SCAN+rVV10, optB88-vdW and RPBE are single points on those structures. optB88-vdW is close kin to rev-vdW-DF2, so their agreement shows little, and RPBE has no dispersion, so it binds large fragments too weakly. A star marks what is adsorbed. Each fragment is alone in its cell on a clean face, where a film that grows is crowded and rough. Energies are electronic, with no zero-point energy unless they say so. Against 15 barriers of small molecules on Ru, Rh, Ir and NiAl, derived from measurements (three are those of functionals that match molecular beams, one of them RPBE), the mean absolute error was 0.41 eV (46% of the mean size) in rev-vdW-DF2, 0.50 (55%) in r²SCAN+rVV10, 0.35 (39%) in optB88-vdW and 0.16 (18%) in RPBE. On average rev-vdW-DF2 put the 7 from the gas 0.56 eV (77%) too low, the 5 splittings on the surface 0.29 eV (31%) too low and the 3 recombinations 0.28 eV (22%) too high. In rev-vdW-DF2, 29 differences between them of over 0.2 eV (0.87 on average) were 58% off, and 86% had the right sign. So rev-vdW-DF2 missed our pass mark (0.2 eV and 25%, with differences under 50% off and 85% right in sign). RPBE met it. Trends between faces are barely tested. No measured case had a halogen, a precursor or a large ligand, or was on Mo or a silicide. In all 26 whole reactions that were checked against tabulated enthalpies (of metal halides, carbonyls and RuO₄), all four methods put the way from the gaseous precursor to the film too far uphill, by a mean 1.6 to 1.9 eV a molecule (47% to 57% of the mean size). Their spread doesn't show this error, and how it's shared among the steps is unknown."], "members": [{"member": "Mo(110)", "rev-vdW-DF2": 1.89, "r²SCAN+rVV10": 1.96, "optB88-vdW": 1.88, "RPBE": 1.85}, {"member": "Mo(111)", "note": "On the lowest proposed path DFT couldn't converge this step's saddle, so the barrier is only an estimate, which may be too high or too low. Mo(CH2CHCH2)Cp(CO)* has a ring that lies on the slab, and holds its Mo by only one carbon, so it's well on the way to splitting. ", "rev-vdW-DF2": 2.03, "r²SCAN+rVV10": 2.15, "optB88-vdW": 1.92, "RPBE": 1.73}, {"member": "Mo(321)", "note": "Mo(CH2CHCH2)Cp(CO)2* has a ring that lies on the slab, and holds its Mo by only one carbon, so it's well on the way to splitting. Mo(CH2CHCH2)Cp(CO)* has a ring that lies on the slab, and holds its Mo by only one carbon, so it's well on the way to splitting. ", "rev-vdW-DF2": 2.32, "r²SCAN+rVV10": 2.44, "optB88-vdW": 2.31, "RPBE": 2.29}], "agreement": {"margin": 0.05, "all methods but RPBE": {"on_each_member's_sign": {"agree": 3, "disagree": 0}, "on_each_pair's_order": {"agree": 2, "disagree": 0, "too_close_to_tell": 1}}, "all methods": {"on_each_member's_sign": {"agree": 3, "disagree": 0}, "on_each_pair's_order": {"agree": 2, "disagree": 1}}, "r²SCAN+rVV10 against rev-vdW-DF2": {"on_each_member's_sign": {"agree": 3, "disagree": 0}, "on_each_pair's_order": {"agree": 3, "disagree": 0}, "mean_difference": 0.103, "mean_absolute_difference_as_percent_of_the_mean_size": 5.0, "mean_absolute_difference_in_changes_between_members_as_percent_of_their_mean_size": 11.6}, "optB88-vdW against rev-vdW-DF2": {"on_each_member's_sign": {"agree": 3, "disagree": 0}, "on_each_pair's_order": {"agree": 2, "disagree": 0, "too_close_to_tell": 1}, "mean_difference": -0.0433, "mean_absolute_difference_as_percent_of_the_mean_size": 2.1, "mean_absolute_difference_in_changes_between_members_as_percent_of_their_mean_size": 23.3}, "RPBE against rev-vdW-DF2": {"on_each_member's_sign": {"agree": 3, "disagree": 0}, "on_each_pair's_order": {"agree": 2, "disagree": 1}, "mean_difference": -0.123, "mean_absolute_difference_as_percent_of_the_mean_size": 5.9, "mean_absolute_difference_in_changes_between_members_as_percent_of_their_mean_size": 62.8}}}]}